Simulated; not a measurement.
{"formula": "Pt5Sb", "space_group": "Cmmm", "property": "relaxed structure and formation energy", "method": {"name": "r²SCAN", "program": "our DFT code", "known_error": "On alloys and other crystals with few anions or none in our tests, it missed measured formation enthalpies by 0.05 eV per atom and volumes by 1.5% on average. Its competing phases and elements may have used any of our builds. Put on one zero, their energies agreed within 0.13 meV per atom in nine of ten, but about one magnetic run in fifty ended in another state."}, "notes": ["A learned potential took the relaxation's first steps, and DFT finished it. No distortion of lower symmetry was looked for, except any that an order of spins or orbitals brings, so the crystal may be unstable against one.", "The values with spin–orbit coupling rest on a further run, with no atom moved. All the others leave it out. In our tests on six compounds, our DFT code and VASP differed by 0.01 eV per atom on average in the coupling's effect on the formation energy.", "The hull is built from a list of measured and predicted phases of these elements, in the same method. Most of those were relaxed by a learned potential and then loosely by DFT, which in a few left the potential's cell as it was.", "In our tests the cohesive energies of 22 transition metals missed by 0.4 eV per atom on average, and a compound carries its elements' errors in proportion.", "The states at the Fermi level are averaged over about 0.1 eV.", "A label such as Pt1 counts that element's sites, in the structure's order.", "The formation energy is relative to fcc Pt and rhombohedral Sb."], "structure": {"cell": {"a": 3.989, "b": 11.936, "c": 4.065}, "sites": [["Pt", "2a", 0, 0, 0], ["Pt", "4i", 0, 0.3314, 0], ["Pt", "4j", 0, 0.1639, 0.5], ["Sb", "2c", 0.5, 0, 0.5]], "relaxed_in": "r²SCAN", "before_relaxation": {"source": "a calculated one from the Alexandria database", "space_group": "Cmmm", "cell": {"a": 4.02, "b": 12.032, "c": 4.106}, "sites": [["Pt", "2a", 0, 0, 0], ["Pt", "4i", 0, 0.331, 0], ["Pt", "4j", 0, 0.164, 0.5], ["Sb", "2c", 0.5, 0, 0.5]]}}, "values": {"formation_energy_eV_per_atom": -0.102, "energy_above_hull_meV_per_atom": 74, "cohesive_energy_eV_per_atom": 5.26, "band_gap_eV": 0.0, "states_at_fermi_level_per_eV_per_atom": 0.79, "unenhanced_sommerfeld_coefficient_mJ_per_K2_per_mol_of_atoms": 1.86, "density_g_per_cm3": 18.83, "volume_Å3_per_atom": 16.13, "magnetic_order": "none", "formation_energy_with_spin_orbit_eV_per_atom": -0.071, "band_gap_with_spin_orbit_eV": 0.0, "states_at_fermi_level_with_spin_orbit_per_eV_per_atom": 0.78, "dimensions_of_bonding": 3, "is_polar": false, "nearest_neighbours_Å": {"Pt–Pt": 2.78, "Pt–Sb": 2.79}, "neighbours": {"Pt1": "8 Pt (4 at 2.82 and 4 at 2.83 Å) and 4 Sb at 2.85 Å [cuboctahedron]", "Pt2": "10 Pt (2 at 2.78, 2 at 2.83 and 6 at 2.85 Å) and 2 Sb at 2.86 Å [cuboctahedron]", "Pt3": "2 Sb at 2.79 Å and 10 Pt (2 at 2.82, 6 at 2.85 and 2 at 2.86 Å) [cuboctahedron]", "Sb": "12 Pt (4 at 2.79, 4 at 2.85 and 4 at 2.86 Å) [cuboctahedron]"}, "shortest_distances_of_other_pairs_Å": {"Sb–Sb": 3.99}, "lowest_mixture_of_other_formulas": [{"formula": "Pt5Sb2", "space_group": "Cmcm", "share_of_atoms": 0.583, "formation_energy_eV_per_atom": -0.302, "structure_is_by_analogy": true}, {"formula": "Pt", "share_of_atoms": 0.417}], "energy_above_that_mixture_meV_per_atom": 74}, "notes_on_the_results": {"notes": ["Another structure of this formula, one from Alexandria in space group C2/m, lies 17 meV per atom below the crystal. That structure has a formation energy of −0.119 eV per atom and 16.3 Å³ per atom, and is listed with 12 atoms in its primitive cell. On its own mesh of k-points, that structure's gap is zero in r²SCAN.", "No lower state came from starting with parallel or opposed spins."]}, "run_times": {"relaxation_and_ground_state": ["The learned potential PET-MAD, first guess at the structure, which DFT may not use (6 atoms): 12 s on 4 vCPUs (AMD EPYC).", "Our DFT code, r²SCAN single point, 11 runs (6 atoms): from 8 s (120 k-points, spin-polarised) to 34 s (324 k-points, spin-polarised, light settings) on 4 vCPUs (Intel Xeon), summing to 3.2 min.", "Our DFT code, r²SCAN relaxation (6 atoms, 400 k-points, 7 steps): 31 s on 4 vCPUs (Intel Xeon).", "Our DFT code, r²SCAN single point with band energies (6 atoms, 480 k-points, bands at 358 k-points): 7 s on 16 vCPUs (Intel Xeon).", "Our DFT code, r²SCAN single point with density of states (6 atoms, 300 k-points, 2,400-point k-mesh for the density of states): 15 s on 4 vCPUs (Intel Xeon).", "Our DFT code, r²SCAN+SOC single point with density of states (6 atoms, 300 k-points, 2,400-point k-mesh for the density of states): 31 s on 16 vCPUs (Intel Xeon).", "Together these used 27 vCPU-minutes."]}}